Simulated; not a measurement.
{"formula": "LaAlO3", "space_group": "R-3c", "property": "a dopant's or impurity's charge states, levels and formation energy", "of": {"defect": "interstitial Cu"}, "series": ["Guests between the atoms in LaAlO3 (R-3c)", "Cu between the atoms in different crystals"], "results": {"r²SCAN": {"method": {"name": "r²SCAN supercell at one k-point, searched from several starting structures in PBEsol, corrected for its size, and set against HSE06's band edges, with the energies of the states that are stable or nearly so from a larger supercell of 200 atoms", "program": "VASP 6.6.1 for the supercells and the alignment of the band edges, and our DFT code for the host's permittivities, gap in HSE06 and competing phases, with our own scripts for the search, the relaxations and the size correction", "known_error": "As it's run here, against 10 measured levels of interstitials (all in Si or Ge), this method was 0.08 eV off on average, or 7% of the gap (18% at worst), where guessing mid-gap is 27% off. Any that it didn't find in the gap (2) count as at its edge. That passed our mark. The tests of the method as it's run here weren't blind: the calculation, and our rules for which values count, were refined after results on those cases had been seen, though nothing was fitted to them. Formation energies were checked only for 8 interstitial 3d metals in Si, and were 0.43 eV (16%) from measured ones on average, and mostly too low.", "formation_energies": "They are VASP's, all lowered by 0.05 eV, which is our DFT code's difference from it on single points at a charge of +1, each with its own elements. That is because VASP's PAW files here are lighter."}, "values": {"host_band_gap_in_HSE06_eV": 5.32, "stable_charges": [3, 2, 1, 0], "further_charges_may_be_stable": true, "transition_levels": [{"charges": "+3/+2", "above_valence_band_eV": 0.94, "below_conduction_band_eV": 4.38}, {"charges": "+2/+1", "above_valence_band_eV": 2.34, "below_conduction_band_eV": 2.98}, {"charges": "+1/0", "above_valence_band_eV": 5.16, "below_conduction_band_eV": 0.16, "kind": "probably a shallow donor"}], "formation_energy_with_fermi_level_at_valence_band_top_eV": {"+3": -0.51, "+2": 0.43, "+1": 2.77, "0": 7.93}, "formation_energy_with_fermi_level_in_mid_gap_eV": 5.43, "growth_for_these_energies": {"favours_the_defect": "most", "chemical_potentials_from_elements_at_0_K_eV": {"Cu": 0.0}, "in_equilibrium_with": ["elemental Cu"]}, "unpaired_electrons": {"+3": 0, "+2": 1, "+1": 0, "0": 1}}, "bader_charges": {"method": "Bader's partition of r²SCAN's density in our DFT code, on VASP's structures and spins, in units of e. They are usually much smaller than formal charges.", "by_the_cell's_charge": {"+3": {"guest": 1.14, "nearest_neighbours": [{"element": "O", "count": 4, "mean_charge": -1.36, "in_the_perfect_crystal": -1.58}]}, "+2": {"guest": 1.01, "nearest_neighbours": [{"element": "O", "count": 4, "mean_charge": -1.47, "in_the_perfect_crystal": -1.58}]}, "+1": {"guest": 0.68, "nearest_neighbours": [{"element": "O", "count": 4, "mean_charge": -1.54, "in_the_perfect_crystal": -1.58}]}, "0": {"guest": 0.63, "nearest_neighbours": [{"element": "La", "count": 2, "mean_charge": 1.92, "in_the_perfect_crystal": 2.15}, {"element": "O", "count": 4, "mean_charge": -1.55, "in_the_perfect_crystal": -1.58}]}}}, "second_code": {"method": "Our DFT code repeated the stable states in r²SCAN as single points on VASP's structures and spins, with its own PAW files and its own energies of the elements. It then searched each for a lower electronic state, with the spin free and the atoms held. The structures, the band edges, any change in a larger supercell and any hydrogen-like estimate are taken from the first calculation, so those aren't checked.", "levels_above_valence_band": {"(+3/+2)": {"VASP_eV": 0.94, "dft_eV": 0.99, "difference_as_percent_of_the_gap": 1.0}, "(+2/+1)": {"VASP_eV": 2.34, "dft_eV": 2.38, "difference_as_percent_of_the_gap": 0.9}, "(+1/0)": {"VASP_eV": 5.16, "dft_eV": 5.17, "difference_as_percent_of_the_gap": 0.2}}, "formation_energy_from_the_elements_in_mid_gap": {"VASP_eV": 5.48, "dft_eV": 5.43, "difference_as_percent": -0.9}, "search_by_charge": {"+3": "It found no state more than 0.05 eV lower.", "+2": "It found no state more than 0.05 eV lower.", "+1": "It found no state more than 0.05 eV lower.", "0": "It found no state more than 0.05 eV lower."}}, "g0w0": {"method": "Our DFT code ran G₀W₀ from r²SCAN, without spin–orbit coupling, on the host's own cell, with a k-mesh of 3×3×3, and on the defect's closed shells, with the supercell's 80 sites and one k-point. A closed shell's quasiparticle gives the level with the atoms held, and our own code corrects that for the cell's size, taking its charge as a point. VASP's energy of the relaxation that follows is added where an electron leaves, and subtracted where one arrives. A level that takes several electrons at once is the mean of its steps. These levels weren't converged in the cell's size or checked against measurements, and a d or f level can depend strongly on the functional from which G₀W₀ starts.", "host's_gap_eV": 5.89, "levels": {"(+3/+2)": {"r²SCAN's_level_as_percent_of_HSE06's_gap": 18, "G₀W₀'s_level_above_its_valence_band_eV": 0.79, "as_percent_of_its_gap": 13, "steps": [{"from_charge": 3, "to_charge": 2, "G₀W₀'s_level_with_the_atoms_held_eV": 1.59, "r²SCAN's_relaxation_energy_eV": 0.87, "change_in_a_larger_supercell_eV": 0.07}]}, "(+2/+1)": {"r²SCAN's_level_as_percent_of_HSE06's_gap": 44, "G₀W₀'s_level_above_its_valence_band_eV": 2.46, "as_percent_of_its_gap": 42, "steps": [{"from_charge": 1, "to_charge": 2, "G₀W₀'s_level_with_the_atoms_held_eV": 1.37, "r²SCAN's_relaxation_energy_eV": 1.1, "change_in_a_larger_supercell_eV": -0.01}]}}}}, "HSE06": {"method": {"name": "HSE06 supercell at one k-point, with the atoms relaxed from where r²SCAN left them after a search in PBEsol, and corrected for its size, with r²SCAN's changes of energy in a larger supercell of 200 atoms", "program": "Our DFT code, after the semilocal runs in VASP 6.6.1, with our own scripts for the search, the relaxations and the size correction", "known_error": "As it's run here, against 9 measured levels of interstitials (all in Si or Ge), this method was 0.13 eV off on average, or 12% of the gap (28% at worst), where guessing mid-gap is 26% off. Any that it didn't find in the gap (2) count as at its edge. That missed our pass mark, since it lacked over a fifth of the levels. It gave no value for 1 more. The tests of the method as it's run here weren't blind: the calculation, and our rules for which values count, were refined after results on those cases had been seen, though nothing was fitted to them."}, "values": {"host_band_gap_eV": 5.48, "stable_charges": [3, 2, 1, 0], "further_charges_may_be_stable": true, "transition_levels": [{"charges": "+3/+2", "above_valence_band_eV": 0.59, "below_conduction_band_eV": 4.89}, {"charges": "+2/+1", "above_valence_band_eV": 2.28, "below_conduction_band_eV": 3.2}, {"charges": "+1/0", "above_valence_band_eV": 5.11, "below_conduction_band_eV": 0.37, "doubt": "One of its states may have a widely spread carrier, so it is less sure"}], "capture_of_a_carrier": {"charge_before": 2, "captures": "electron", "zero_phonon_line_eV": 3.2, "relaxation_energy_eV": 1.29, "mean_phonon_energy_meV": 77, "huang_rhys_factor": null, "classical_barrier_to_nonradiative_capture_eV": 0.71, "emission_peak_if_radiative_eV": 1.91, "emission_width_at_300_K_eV": 0.78}}}, "DD-RSH-CAM": {"method": {"name": "DD-RSH-CAM supercell at one k-point, with the atoms relaxed from where r²SCAN left them after a search in PBEsol, and corrected for its size, with r²SCAN's changes of energy in a larger supercell of 200 atoms", "program": "Our DFT code, after the semilocal runs in VASP 6.6.1, with our own scripts for the search, the relaxations and the size correction", "known_error": "As it's run here, against 9 measured levels of interstitials (all in Si or Ge), this method was 0.23 eV off on average, or 20% of the gap (54% at worst), and mostly too high, where guessing mid-gap is 26% off. Any that it didn't find in the gap (2) count as at its edge. That missed our pass mark, since it lacked over a fifth of the levels. It gave no value for 1 more. The tests of the method as it's run here weren't blind: the calculation, and our rules for which values count, were refined after results on those cases had been seen, though nothing was fitted to them."}, "values": {"host_band_gap_eV": 6.42, "stable_charges": [3, 2, 1, 0], "further_charges_may_be_stable": true, "transition_levels": [{"charges": "+3/+2", "above_valence_band_eV": 0.55, "below_conduction_band_eV": 5.87}, {"charges": "+2/+1", "above_valence_band_eV": 3.52, "below_conduction_band_eV": 2.9}, {"charges": "+1/0", "above_valence_band_eV": 5.86, "below_conduction_band_eV": 0.56, "doubt": "One of its states may have a widely spread carrier, so it is less sure"}], "capture_of_a_carrier": {"charge_before": 1, "captures": "hole", "zero_phonon_line_eV": 3.52, "relaxation_energy_eV": 1.41, "mean_phonon_energy_meV": 70, "huang_rhys_factor": null, "classical_barrier_to_nonradiative_capture_eV": 0.79, "emission_peak_if_radiative_eV": 2.11, "emission_width_at_300_K_eV": 0.79}}}}, "formation_energy_from_the_elements_in_mid_gap": {"about": "The guest comes from its element at 0 K, and any atom that it replaces returns to its own, so no compound limits their chemical potentials. The Fermi level is in the middle of HSE06's gap, and each method has its own lowest charge there. The elements have r²SCAN's structures and magnetic orders in each method, but for weak moments and moves worth under 0.05 eV, and any change that r²SCAN found in a larger supercell is added in each. Unless it's noted otherwise, the r²SCAN and rev-vdW-DF2 values are VASP's, shifted by our DFT code's difference from it on single points in r²SCAN. The HSE06 value comes from the same code and supercells as its levels, with no dispersion forces. The rev-vdW-DF2 value comes from single points in VASP on r²SCAN's structures and spins, at each charge within 0.5 eV of the lowest in r²SCAN. HSE06's and rev-vdW-DF2's formation energies haven't been checked against measurements.", "r²SCAN": {"program": "VASP, shifted towards our DFT code", "charge": 1, "energy_eV": 5.43}, "HSE06": {"program": "our DFT code", "charge": 1, "energy_eV": 5.35, "by_charge_with_fermi_level_at_valence_band_top_eV": {"+3": -0.26, "+2": 0.33, "+1": 2.61, "0": 7.72}}, "rev-vdW-DF2": {"program": "VASP, shifted towards our DFT code", "charge": 1, "energy_eV": 5.48}, "agreement": {"on_the_sign": "they agree", "spread_eV": 0.13, "spread_as_percent_of_the_mean_size": 2}}, "explaining_quantities": {"about": "These are for the first supercell, and the charges that came out stable, except those whose energy is only an estimate. Each functional relaxes from the last one's structure, and stops once it's predicted to gain under 8 meV more (16 in r²SCAN, after its first step), so distances may be a few hundredths of an Å off its own minimum, or still the last one's. One k-point can split bonds that should be equal, by as much as 6% for a soft centre in a narrow gap, and so a splitting of that size doesn't show a real distortion. A guest's move off its site may be false too. Orbitals are Kohn–Sham ones at the supercell's one k-point, which misses the band edges, and count from that functional's own valence-band top with no correction for the cell's charge, so they aren't transition levels. The nearest atoms needn't all be bonded.", "host_band_edges_on_r²SCAN's_structure_with_the_mean_potentials_aligned": {"r²SCAN": {"valence_band_top_eV": 0.0, "conduction_band_bottom_eV": 4.39}, "HSE06": {"valence_band_top_eV": -0.78, "conduction_band_bottom_eV": 4.54}}, "host_static_permittivity_in_r²SCAN_principal_values": [26.1, 26.1, 29.2], "r²SCAN": {"moments_and_shares": "within VASP's atomic spheres", "by_charge": {"+3": {"nearest_atoms_Å": {"O": [1.82, 1.82, 1.83, 1.83]}, "largest_move_of_a_host_atom_Å": 0.58, "the_cell's_moment_μB": 0, "highest_filled_orbital": {"eV": -0.17, "percent_on_the_guest": 0}, "lowest_empty_orbital": {"eV": 0.56, "percent_on_the_guest": 41}}, "+2": {"nearest_atoms_Å": {"O": [1.89, 1.89, 1.89, 1.89]}, "largest_move_of_a_host_atom_Å": 0.55, "the_cell's_moment_μB": 1, "moment_on_the_guest_μB": 0.49, "highest_filled_orbital": {"eV": 0.38, "percent_on_the_guest": 36}, "lowest_empty_orbital": {"eV": 1.79, "percent_on_the_guest": 56}}, "+1": {"nearest_atoms_Å": {"O": [1.93, 1.94, 2.04, 2.12], "La": [2.4, 2.4]}, "largest_move_of_a_host_atom_Å": 0.51, "the_cell's_moment_μB": 0, "highest_filled_orbital": {"eV": 1.74, "percent_on_the_guest": 63}, "lowest_empty_orbital": {"eV": 4.51, "percent_on_the_guest": 6}}, "0": {"nearest_atoms_Å": {"O": [2.02, 2.02, 2.03, 2.03], "La": [2.41, 2.42]}, "largest_move_of_a_host_atom_Å": 0.57, "the_cell's_moment_μB": 1, "moment_on_the_guest_μB": 0.06, "highest_filled_orbital": {"eV": 4.25, "percent_on_the_guest": 9}, "lowest_empty_orbital": {"eV": 4.54, "percent_on_the_guest": 8}}}}, "HSE06": {"moments_and_shares": "Hirshfeld's and Voronoi's, in our DFT code", "by_charge": {"+3": {"nearest_atoms_Å": {"O": [1.79, 1.79, 1.8, 1.8]}, "largest_move_of_a_host_atom_Å": 0.6, "the_cell's_moment_μB": 0, "highest_filled_orbital": {"eV": -0.14, "percent_on_the_guest": 0}, "lowest_empty_orbital": {"eV": 1.96, "percent_on_the_guest": 39}}, "+2": {"nearest_atoms_Å": {"O": [1.88, 1.88, 1.89, 1.89]}, "largest_move_of_a_host_atom_Å": 0.57, "the_cell's_moment_μB": 1, "moment_on_the_guest_μB": 0.58, "highest_filled_orbital": {"eV": 0.12, "percent_on_the_guest": 20}, "lowest_empty_orbital": {"eV": 3.56, "percent_on_the_guest": 56}}, "+1": {"nearest_atoms_Å": {"O": [1.92, 1.93, 2.07, 2.13]}, "largest_move_of_a_host_atom_Å": 0.51, "the_cell's_moment_μB": 0, "highest_filled_orbital": {"eV": 1.38, "percent_on_the_guest": 48}, "lowest_empty_orbital": {"eV": 5.59, "percent_on_the_guest": 4}}, "0": {"nearest_atoms_Å": {"O": [2.0, 2.01, 2.06, 2.06], "La": [2.41, 2.46]}, "largest_move_of_a_host_atom_Å": 0.63, "the_cell's_moment_μB": 1, "moment_on_the_guest_μB": 0.08, "highest_filled_orbital": {"eV": 4.85, "percent_on_the_guest": 10}, "lowest_empty_orbital": {"eV": 5.61, "percent_on_the_guest": 4}}}}, "DD-RSH-CAM": {"moments_and_shares": "Hirshfeld's and Voronoi's, in our DFT code", "by_charge": {"+3": {"nearest_atoms_Å": {"O": [1.78, 1.78, 1.78, 1.78]}, "largest_move_of_a_host_atom_Å": 0.61, "the_cell's_moment_μB": 0, "highest_filled_orbital": {"eV": -0.15, "percent_on_the_guest": 0}, "lowest_empty_orbital": {"eV": 3.6, "percent_on_the_guest": 44}}, "+2": {"nearest_atoms_Å": {"O": [1.88, 1.88, 1.88, 1.88]}, "largest_move_of_a_host_atom_Å": 0.59, "the_cell's_moment_μB": 1, "moment_on_the_guest_μB": 0.75, "highest_filled_orbital": {"eV": -0.12, "percent_on_the_guest": 1}, "lowest_empty_orbital": {"eV": 6.37, "percent_on_the_guest": 6}}, "+1": {"nearest_atoms_Å": {"O": [1.94, 1.95, 2.05, 2.09], "La": [2.41, 2.41]}, "largest_move_of_a_host_atom_Å": 0.52, "the_cell's_moment_μB": 0, "highest_filled_orbital": {"eV": 1.03, "percent_on_the_guest": 36}, "lowest_empty_orbital": {"eV": 6.61, "percent_on_the_guest": 4}}, "0": {"nearest_atoms_Å": {"O": [2.01, 2.02, 2.04, 2.04], "La": [2.43, 2.46]}, "largest_move_of_a_host_atom_Å": 0.63, "the_cell's_moment_μB": 1, "moment_on_the_guest_μB": 0.07, "highest_filled_orbital": {"eV": 5.27, "percent_on_the_guest": 9}, "lowest_empty_orbital": {"eV": 6.64, "percent_on_the_guest": 4}}}}}, "structure": {"host": {"relaxed_in": "r²SCAN", "relaxed_by": "our DFT code", "cell": {"a": 5.369, "c": 13.111}, "sites": [["La", "6a", 0, 0, 0.25], ["Al", "6b", 0, 0, 0], ["O", "18e", 0.47, 0, 0.25]], "starting_structure": "a measured one from the Crystallography Open Database"}, "defect_in_r²SCAN": {"supercell_vectors_Å": [[-5.369, 3.1, 8.74], [-5.369, -3.1, -8.74], [0.0, -6.199, 8.74]], "the_16_nearest_atoms_from_the_guest_by_charge_Å": {"+3": [["O", -1.35, 0.7, -0.99], ["O", 1.36, -0.7, 0.99], ["O", 0.08, -1.45, -1.12], ["O", -0.08, 1.45, 1.12], ["La", -1.74, -1.04, 1.41], ["La", 1.75, 1.04, -1.42], ["Al", -1.37, -0.79, -2.23], ["Al", 1.37, 0.79, 2.23], ["Al", 1.37, -2.38, 0.0], ["Al", -1.37, 2.38, 0.0], ["O", -0.11, -2.96, 1.1], ["O", 0.11, 2.96, -1.1], ["O", 0.05, -0.15, 3.27], ["O", -2.6, -1.68, -1.05], ["O", -0.05, 0.15, -3.27], ["O", 2.6, 1.68, 1.05]], "+2": [["O", -1.42, 0.72, -1.02], ["O", 1.42, -0.72, 1.02], ["O", 0.08, -1.5, -1.16], ["O", -0.08, 1.5, 1.16], ["La", 1.73, 1.02, -1.4], ["La", -1.73, -1.02, 1.4], ["Al", -1.36, -0.78, -2.21], ["Al", 1.36, 0.78, 2.21], ["Al", 1.36, -2.36, 0.0], ["Al", -1.36, 2.36, 0.0], ["O", 0.12, 2.94, -1.1], ["O", -0.12, -2.94, 1.1], ["O", 0.05, -0.16, 3.27], ["O", -0.05, 0.16, -3.27], ["O", 2.6, 1.7, 1.05], ["O", -2.6, -1.7, -1.05]], "+1": [["O", 1.25, 0.9, -1.17], ["O", -1.25, -0.81, 1.24], ["O", -0.06, -1.64, -1.21], ["O", 0.05, 1.7, 1.27], ["La", 1.69, -0.92, 1.42], ["La", -1.72, 1.04, -1.31], ["Al", 1.35, -0.74, -2.17], ["Al", -1.36, -2.3, 0.04], ["Al", 1.34, 2.38, 0.05], ["Al", -1.35, 0.83, 2.23], ["O", 2.62, -1.42, -0.88], ["O", -2.64, 1.52, 0.97], ["O", -2.75, -1.39, -0.93], ["O", 2.73, 1.48, 1.03], ["O", 0.08, -3.13, 1.02], ["O", -0.09, 3.23, -0.94]], "0": [["O", -1.37, -0.86, 1.22], ["O", -0.06, -1.62, -1.22], ["O", -0.01, 1.66, 1.16], ["O", 1.29, 0.91, -1.27], ["La", 1.72, -0.98, 1.38], ["La", -1.72, 0.99, -1.38], ["Al", 1.32, -0.75, -2.22], ["Al", -1.38, -2.32, -0.02], ["Al", -1.39, 0.8, 2.17], ["Al", 1.32, 2.36, -0.03], ["O", 2.64, -1.44, -0.99], ["O", -2.69, 1.48, 0.92], ["O", 2.69, 1.45, 0.98], ["O", -2.75, -1.39, -1.04], ["O", 0.02, -3.17, 0.98], ["O", -0.04, 0.1, 3.35]]}}}, "notes": {"on all the methods": ["Charges from +3 to −1 were calculated, in a supercell of 80 atoms whose images lie 10.7 Å apart. There, at one mean-value k-point, away from Γ, VASP relaxed 56 defect structures with PBEsol, and then, with r²SCAN, the best at each charge that the defect held. A relaxation stops, often at its first step in the second functional, once it is predicted to gain under 4 meV more in the first or 8 meV in the second (16 after its first step), and that gain is counted. One that runs out of steps may have up to 50 meV left. The size correction (after Kumagai and Oba) uses a static permittivity of 26 to 29 by axis. Of the structures in PBEsol, 40 began from random places, at charges of +3, +2, +1 and 0, and two of these came to no usable end. Where PBEsol left other forms near the best there, the lowest few were relaxed in r²SCAN too. Last, two in PBEsol began from the best structure of a nearby charge. That stage found no clearly lower state that is counted. Since the first supercell's size can decide between close structures, four more of them, at charges of +2, +1 and 0, were relaxed in r²SCAN in a larger one too. No clearly lower state came of that.", "No charge more positive than +3 was calculated, though it may reach one, so a level may be missing, and the formation energy too high.", "Only its likeliest places and some random ones were calculated, so a lower one may have been missed.", "A guest that takes a host atom's site, and leaves that atom between the others, can count as this defect too, but the search often misses such forms. The values aren't compared with those of the two as separate defects, which may cost less.", "Only the nearest neighbours are listed, so longer bonds may be left out.", "Every value leaves out spin–orbit coupling, which in r²SCAN hardly changes the host's gap.", "The host was relaxed with its symmetry kept. On a coarser k-mesh that both codes took, VASP's gap with the supercell's PAW files differs from our DFT code's in HSE06 by +0.005 eV (+0.1%), and in DD-RSH-CAM by +0.012 eV (+0.2%).", "DD-RSH-CAM's share of exact exchange comes from the electronic permittivity in r²SCAN, and wasn't made self-consistent. Fitted to the screening in the random-phase approximation on r²SCAN's bands, its inverse range is 1.53 Å⁻¹.", "The search can still miss a lower structure. In 91 settled defects of a random sample, twelve further random starting structures at each charge that they held lowered the least energy at some Fermi level by over 0.1 eV in 11, in r²SCAN's first supercell. The median of those falls was 0.4 eV (17% of the gap), and the largest 1.9 eV. Counting unstable charges too, 27 of 424 states fell by over 0.1 eV. This record's values include no such further random structures.", "To scale any error here, 0.1 eV is 1.9% of this crystal's gap in HSE06. The tests and other runs of ours that the methods' notes cite mostly used earlier builds of the programs."], "on r²SCAN": ["Aligned by the mean electrostatic potential, HSE06's valence-band top lies 0.78 eV below r²SCAN's, and its conduction-band bottom 0.14 eV above r²SCAN's, whose gap is 4.39 eV with the supercell's settings. Unless it is said below, a deep level stays put while those edges move, so its depth changes by that edge's shift.", "With r²SCAN, VASP also relaxed the states that are stable or nearly so in a larger supercell, of 200 atoms whose images lie 14.2 Å apart, and corrected them likewise. That changed their energies by −0.03 eV at +3, +0.04 eV at +2, +0.03 eV at +1 and −0.08 eV at 0. The results include those changes, while the structures and the relaxation that follows a capture are the first cell's. Any other charge takes the change of the nearest one that was repeated. Counting from the valence-band top, the first cell alone gave (+3/+2) at 0.87 eV; (+2/+1) at 2.35 eV; (+1/0) at 5.27 eV. A still larger cell might move (+1/0) by up to as much again, either way.", "At a charge of 0 the electron has a wide orbital made of the band's own states, so that electron's energy is counted from the conduction-band bottom, and moves with it from r²SCAN to HSE06.", "At a charge of +1, it has 4 O at 1.93 to 2.12 Å. At a charge of 0, with one unpaired electron and 49% of the atoms' spin on two La, it has 4 O at 2.02 Å and 2 La at 2.42 Å. At a charge of +2, with one unpaired electron and 49% of the atoms' spin on one Cu, it has 4 O at 1.89 Å. At a charge of +3, it has 4 O at 1.82 Å.", "Of that relaxation, 0.41 eV is the correction for the cell's size, mostly for the ions' polarisation beyond it. The motion and its forces are only those within the cell. By the forces that set off that motion, the phonons' mean energy is 75 meV. That makes the band 0.69 eV wide at half its height in the cold, and 0.73 eV at 300 K. The two states' parabolas cross 0.73 eV up, which is the classical barrier to capture without light. Any error in HSE06's gap passes into these energies. Stiff modes rule the phonons' mean energy, and far softer ones the atoms' motion, so that Huang–Rhys factor can't be trusted. This isn't the light of a transition within Cu's own d or f shells, which wasn't calculated. In our tests of an earlier version of this method in GaN, emission peaks were 0.15 to 0.9 eV too low, or 4 to 26% of its gap.", "Where Cu has a partly filled d or f shell, its levels are less sure, since r²SCAN misplaces such a shell. Much of the conduction-band bottom lies on La, whose 4f levels r²SCAN misplaces, so the defect's levels are less sure than usual.", "With the Fermi level less than 0.17 eV above the valence-band top its energy is below zero, so it would form until it had pushed the Fermi level back.", "The level (+1/0) is probably shallow, since nearly all of its depth is the correction for the cell's size. HSE06 often makes so wide a gap too narrow, by a few tenths of an eV or, in the widest, by over 2 eV, so levels may lie further from one edge or both than is given, and one just inside the true gap may be missed. The edges' error also passes into the formation energies of charged states, and of those with a shallow or localised carrier.", "The chemical potentials rest on energies at 0 K in r²SCAN, by our DFT code, of the elements, the host and any competing phases, each relaxed within its symmetry and searched for lower magnetic states in small cells. Those phases were picked from lists of known and predicted crystals by earlier calculations and learned potentials' estimates, so one may have been missed. Unmeasured cells that seem to be only the host with a little of the guest weren't counted."], "on HSE06": ["Our DFT code then relaxed the perfect cell and four of the defect's structures in HSE06, on the same lattice. The perfect cell's atoms moved by up to 0.03 Å, which gained 0.03 eV, and the defect's structures were given the same moves beforehand. The valence-band top and the gap of 5.48 eV are HSE06's by our DFT code for the crystal's own cell, whose atoms were relaxed likewise, but on a k-mesh and with its symmetry kept. That widened the gap by 0.16 eV.", "At each structure's end our DFT code searched for a lower electronic state, with the net spin free. The atoms were held in that search, so it can miss a state that is lower only once they have moved. For the states that count it found none more than 0.03 eV lower.", "With r²SCAN, VASP also relaxed the states that are stable or nearly so in a larger supercell, of 200 atoms whose images lie 14.2 Å apart, and corrected them likewise. That changed their energies by −0.03 eV at +3, +0.04 eV at +2, +0.03 eV at +1 and −0.08 eV at 0. HSE06 wasn't run in that cell, and its energies at those charges are given the same changes. A still larger cell might move a level by up to as much again, either way. Any other charge takes the change of the nearest one that was repeated.", "As the Fermi level rises through the gap, the defect's charge goes from +3 to +2, then +1, then 0. (+3/+2) lies 0.59 eV above the valence-band top and 4.89 eV below the conduction-band bottom. (+2/+1) lies 2.28 eV above the valence-band top and 3.20 eV below the conduction-band bottom. (+1/0) lies 5.11 eV above the valence-band top and 0.37 eV below the conduction-band bottom. No negative state was found to be stable in the gap.", "Counting from the valence-band top, the study from r²SCAN's energies, in HSE06's gap of 5.32 eV on r²SCAN's structure, has (+3/+2) at 0.94 eV; (+2/+1) at 2.34 eV; (+1/0) at 5.16 eV.", "At a charge of +1, it has 4 O at 1.92 to 2.13 Å. At a charge of +2, with one unpaired electron and 56% of the atoms' spin on one Cu, it has 4 O at 1.89 Å. At a charge of 0, with one unpaired electron and 49% of the atoms' spin on two La, it has 4 O at 2.00 to 2.06 Å and 1 La at 2.41 Å. At a charge of +3, it has 4 O at 1.80 Å.", "The defect's own relaxation in HSE06 gained 0.06 eV at +3, 0.04 eV at +2, 0.02 eV at +1 and 0.05 eV at 0.", "At a charge of +2 the defect can capture an electron from the conduction-band bottom, which frees 3.20 eV. The atoms then move, by 5.3 amu^½ Å in mass-weighted distance, and give 1.29 eV to phonons, so the emission peaks at 1.91 eV. Of that relaxation, 0.42 eV is the correction for the cell's size, mostly for the ions' polarisation beyond it. The motion and its forces are only those within the cell. By the forces that set off that motion, the phonons' mean energy is 77 meV. That makes the band 0.74 eV wide at half its height in the cold, and 0.78 eV at 300 K. The two states' parabolas cross 0.71 eV up, which is the classical barrier to capture without light. Any error in HSE06's gap passes into these energies. Stiff modes rule the phonons' mean energy, and far softer ones the atoms' motion, so that Huang–Rhys factor can't be trusted. This isn't the light of a transition within Cu's own d or f shells, which wasn't calculated. This hybrid's light, as it's calculated here, wasn't checked against measurement.", "Where Cu has a partly filled d or f shell, its levels are less sure, since its starting structures and spins come from semilocal functionals, and a hybrid too can misplace such a shell. Much of the conduction-band bottom lies on La, whose 4f levels r²SCAN misplaces, so the defect's levels are less sure than usual.", "HSE06 often makes so wide a gap too narrow, by a few tenths of an eV or, in the widest, by over 2 eV, so levels may lie further from one edge or both than is given, and one just inside the true gap may be missed."], "on DD-RSH-CAM": ["Our DFT code then relaxed the perfect cell and four of the defect's structures in DD-RSH-CAM, on the same lattice. The perfect cell's atoms moved by up to 0.02 Å, which gained 0.02 eV, and the defect's structures were given the same moves beforehand. The valence-band top and the gap of 6.42 eV are DD-RSH-CAM's by our DFT code for the crystal's own cell, whose atoms were relaxed likewise, but on a k-mesh and with its symmetry kept. That widened the gap by 0.10 eV. DD-RSH-CAM's share of exact exchange falls from 100% at short range to 23% at long range, which is the inverse of the crystal's electronic permittivity, and is half way between at 0.3 Å.", "At each structure's end our DFT code searched for a lower electronic state, with the net spin free. The atoms were held in that search, so it can miss a state that is lower only once they have moved. For the states that count it found none more than 0.03 eV lower.", "With r²SCAN, VASP also relaxed the states that are stable or nearly so in a larger supercell, of 200 atoms whose images lie 14.2 Å apart, and corrected them likewise. That changed their energies by −0.03 eV at +3, +0.04 eV at +2, +0.03 eV at +1 and −0.08 eV at 0. DD-RSH-CAM wasn't run in that cell, and its energies at those charges are given the same changes. A still larger cell might move a level by up to as much again, either way. Any other charge takes the change of the nearest one that was repeated.", "As the Fermi level rises through the gap, the defect's charge goes from +3 to +2, then +1, then 0. (+3/+2) lies 0.55 eV above the valence-band top and 5.87 eV below the conduction-band bottom. (+2/+1) lies 3.52 eV above the valence-band top and 2.90 eV below the conduction-band bottom. (+1/0) lies 5.86 eV above the valence-band top and 0.56 eV below the conduction-band bottom. No negative state was found to be stable in the gap.", "Counting from the valence-band top, the study from r²SCAN's energies, in HSE06's gap of 5.3 eV, has (+3/+2) at 0.94 eV; (+2/+1) at 2.34 eV; (+1/0) at 5.16 eV.", "At a charge of +1, it has 4 O at 1.94 to 2.09 Å. At a charge of +2, with one unpaired electron and 71% of the atoms' spin on one Cu, it has 4 O at 1.88 Å. At a charge of 0, with one unpaired electron and 48% of the atoms' spin on two La, it has 4 O at 2.01 to 2.04 Å and 1 La at 2.43 Å. At a charge of +3, it has 4 O at 1.78 Å.", "The defect's own relaxation in DD-RSH-CAM gained 0.16 eV at +3, 0.07 eV at +2, 0.03 eV at +1 and 0.05 eV at 0.", "At a charge of +1 the defect can capture a hole from the valence-band top, which frees 3.52 eV. The atoms then move, by 5.2 amu^½ Å in mass-weighted distance, and give 1.41 eV to phonons, so the emission peaks at 2.11 eV. Of that relaxation, 0.40 eV is the correction for the cell's size, mostly for the ions' polarisation beyond it. The motion and its forces are only those within the cell. By the forces that set off that motion, the phonons' mean energy is 70 meV. That makes the band 0.74 eV wide at half its height in the cold, and 0.79 eV at 300 K. The two states' parabolas cross 0.79 eV up, which is the classical barrier to capture without light. Any error in DD-RSH-CAM's gap passes into these energies. The two charges' structures weren't found in matching places and orientations, and copies that are alike in the crystal can differ in energy in this supercell at its one k-point. So the final state was relaxed again from its copy nearest the initial structure, and ended 0.05 eV higher. The forces lead towards that copy, so the relaxation and distance above are to it. Stiff modes rule the phonons' mean energy, and far softer ones the atoms' motion, so that Huang–Rhys factor can't be trusted. This isn't the light of a transition within Cu's own d or f shells, which wasn't calculated. This hybrid's light, as it's calculated here, wasn't checked against measurement.", "Where Cu has a partly filled d or f shell, its levels are less sure, since its starting structures and spins come from semilocal functionals, and a hybrid too can misplace such a shell. Much of the conduction-band bottom lies on La, whose 4f levels r²SCAN misplaces, so the defect's levels are less sure than usual.", "In our tests on oxides of Zn, Cd or main-group metals, DD-RSH-CAM's gap was usually wider than the measured one, in nine of them by 0.7 eV on average. So this gap may be too wide, and levels may lie nearer one edge or both than is given."]}, "run_times": ["HSE06 single point, with a search for lower states, in our DFT code, 2 runs (80 to 81 atoms): 205 to 240 s each on 8 vCPUs (AMD EPYC, Intel Xeon).", "HSE06 relaxation, with a search for lower states, in our DFT code, 6 runs (80 to 81 atoms): 300 to 3,043 s each on 8 vCPUs (AMD EPYC, Intel Xeon).", "HSE06 band edges of the host in our DFT code (10 atoms): 9 s on 16 vCPUs (AMD EPYC).", "HSE06 relaxation of the host's own cell in our DFT code (10 atoms): 35 s on 8 vCPUs (Intel Xeon).", "HSE06 band edges of the host in our DFT code (10 atoms): 36 s on 8 vCPUs (Intel Xeon).", "DD-RSH-CAM single point, with a search for lower states, in our DFT code, 2 runs (80 to 81 atoms): 349 to 705 s each on 8 vCPUs (AMD EPYC).", "DD-RSH-CAM relaxation, with a search for lower states, in our DFT code, 6 runs (80 to 81 atoms): 354 to 5,212 s each on 8 vCPUs (AMD EPYC, Intel Xeon).", "DD-RSH-CAM band edges of the host in our DFT code (10 atoms): 19 s on 16 vCPUs (AMD EPYC).", "DD-RSH-CAM relaxation of the host's own cell in our DFT code (10 atoms): 54 s on 8 vCPUs (Intel Xeon).", "DD-RSH-CAM band edges of the host in our DFT code (10 atoms): 38 s on 8 vCPUs (AMD EPYC).", "HSE06 single point of a reference in our DFT code (1 atoms): 38 s on 8 vCPUs (AMD EPYC).", "r²SCAN single point, with a search for lower states, in our DFT code, 5 runs (80 to 81 atoms): 42 to 96 s each on 8 vCPUs (AMD EPYC, Intel Xeon).", "r²SCAN single point of a reference in our DFT code (1 atoms): 4 s on 8 vCPUs (AMD EPYC).", "G₀W₀ of the host in our DFT code (10 atoms): 23 s on 16 vCPUs (Intel Xeon).", "G₀W₀ of a doped supercell in our DFT code, 2 runs (81 atoms): 98 s each on 16 vCPUs (AMD EPYC)."]}